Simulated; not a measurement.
{"material": "amorphous SiO₂/largely crystalline HfO₂ with an oxide layer of 75% Th and 25% Mo", "family": "dipole layers between amorphous silica and largely crystalline hafnia", "design": {"dopant": "Mo", "codopant": "Th", "share": 75}, "added_cations_1e14_per_cm2": {"Mo": 1.81, "Th": 5.44}, "method": "Learned potentials made this structure. NEP89 quenched the two films, and PET-MAD relaxed them, and then, with every mass set to 25 u, melted the middle of the stack at 5000 K, held it at 3200 K for 4.5 ps, cooled it to 1400 K in 9 ps and then to 100 K, and relaxed it. r²SCAN at 500 eV (PAW, Γ point, dipole correction) then relaxed it for up to 12 steps, towards 0.12 eV/Å. Atoms tagged 0 stayed where the potentials put them, and those tagged 2 moved as one body. The undoped stacks' and crystalline oxides' values were calculated beforehand in the DFT code, with the same PAW files. A threshold shift is the vacuum step of a blank, which is the same stack with a layer of HfO₂, less this stack's.", "check_against_measurements": "This method missed its check: for six elements, differences between mean shifts were 0.32 V off, where 0.25 was allowed and predicting no change gives 0.44. That supports a large change's direction, and not its size. The other quantities are unchecked. No measured shift was compared for Mo. No measured shift was compared for Th.", "limits": "There is no silicon channel, gate metal or fixed charge, and the layer was put at the interface by hand. The potentials have no explicit long-range electrostatics. PET-MAD's energies favour large dipoles more than r²SCAN's do, so it probably exaggerates differences between layers. The slab's free faces can set its gap. The melt's height is fixed by an assumed volume for each oxide, which the added thickness mostly repeats.", "note": "This is one small glass. Its step scatters from glass to glass by 0.6 to 1.2 V, depending on the layer, so only the mean of many is a prediction. A state's shares are as the DFT code divides it among the atoms, and another division would give other shares.", "zero_of_the_shifts": "The blank only adds HfO₂ to HfO₂, which should shift nothing, yet its vacuum step lies 0.26 ± 0.05 V from that of the stack with no layer, for an unknown cause. So the zero of these shifts is unsure by about that much, and those from the blank were mostly more negative than the measured ones.", "threshold_shift_of_all_cells_V": {"mean": -0.302, "standard_error": 0.068, "cells": 125, "mean_from_the_stack_with_no_layer": -0.033}, "r2SCAN": {"vacuum_step_hafnia_less_silica_eV": -0.387, "slab_gap_eV": 2.132, "highest_filled_state_shares": {"O": 0.96, "Si": 0.0, "Hf": 0.04, "Th": 0.0, "Mo": 0.0}, "lowest_empty_state_shares": {"O": 0.38, "Si": 0.01, "Hf": 0.02, "Th": 0.01, "Mo": 0.58}, "threshold_shift_V": -0.978, "largest_force_left_eV_per_angstrom": 0.1, "dopants": {"Mo": {"effective_coordination_number": 4.44, "oxygen_bond_angstrom": 1.832, "share_of_its_oxygens_on_Si": 0.2, "share_of_its_oxygens_on_Hf": 0.3}, "Th": {"effective_coordination_number": 6.27, "oxygen_bond_angstrom": 2.382, "share_of_its_oxygens_on_Si": 0.32, "share_of_its_oxygens_on_Hf": 0.59}}, "Si_O_Si_bridges": 41, "oxygens_on_one_Si": 14, "O_O_bonds": 0}, "structure_from_the_learned_potentials": {"cell_angstrom": [10.5, 10.5, 30.0], "elements": "O O O O O Si Si O Si Si Si Si O O O O O O Si O O O Si O Si Si O Si Si O O O O O O Si O O O O Si O O O O Si Si Si O O O Si Si Si O O O O O O O Si O O O Si O O Si Si O O Hf O O O Hf Hf O O O O Hf O O Hf O O Hf O Hf O O O Hf O O O O O Hf Hf O O O O O O O Hf O O O O O O O Hf Hf Hf Hf O O O O O Hf O O Hf Hf O O Hf Hf O O Hf Hf O Hf Hf O O O O O O O O O O Th O Mo Th Th Mo O O O Th O O Th O O O Th O", "tags": "00011101110100101100001110110011101000110001010010101100001001111000111112211211212111211122221112222112222221121112112221112222221211211211122111111111111111111111111111", "positions_angstrom": [[0.65, 7.372, 8.65], [7.923, 1.244, 8.878], [8.606, 9.774, 5.866], [3.62, 5.491, 14.511], [2.054, 0.72, 11.431], [7.364, 7.14, 10.01], [7.054, 9.508, 6.308], [4.696, 8.724, 12.381], [7.808, 2.866, 9.233], [4.458, 8.352, 10.856], [3.577, 5.791, 7.24], [2.911, 1.618, 15.358], [9.646, 9.429, 8.173], [1.666, 3.479, 5.314], [8.801, 7.953, 10.149], [0.365, 2.667, 7.412], [0.14, 4.028, 13.953], [1.396, 5.227, 10.836], [6.63, 6.561, 7.044], [2.725, 1.775, 6.935], [2.504, 6.864, 6.641], [7.392, 6.573, 8.488], [2.679, 2.012, 12.188], [0.684, 9.216, 10.396], [8.386, 4.584, 11.542], [6.426, 0.661, 8.616], [5.56, 0.582, 9.979], [0.796, 4.632, 12.454], [10.016, 9.482, 6.605], [9.395, 3.806, 5.541], [8.749, 3.479, 10.403], [9.796, 5.261, 12.002], [6.442, 1.602, 12.242], [0.58, 0.2, 6.422], [6.305, 3.03, 9.941], [1.262, 1.297, 7.425], [8.175, 3.65, 7.854], [7.003, 2.709, 5.614], [7.467, 5.844, 11.008], [3.574, 6.926, 10.771], [0.353, 3.848, 6.265], [1.536, 0.612, 8.853], [5.041, 6.431, 7.332], [4.068, 2.379, 11.388], [3.737, 4.37, 6.495], [5.052, 4.797, 14.999], [5.783, 1.675, 5.924], [3.136, 2.977, 5.93], [7.81, 4.058, 12.967], [4.432, 2.27, 5.197], [1.611, 0.79, 15.933], [7.929, 3.869, 6.267], [2.518, 5.974, 10.112], [1.964, 10.228, 10.171], [6.676, 9.743, 7.881], [6.801, 7.912, 6.138], [5.627, 1.62, 7.558], [6.175, 0.134, 5.482], [7.481, 8.132, 13.363], [0.434, 5.36, 6.882], [0.163, 8.031, 6.188], [10.139, 8.487, 9.392], [3.373, 9.352, 10.073], [5.945, 7.96, 10.216], [6.087, 5.937, 14.468], [0.928, 6.899, 7.094], [2.892, 5.455, 8.672], [7.207, 5.324, 6.157], [5.567, 1.922, 10.948], [1.318, 10.243, 17.209], [1.653, 3.251, 12.142], [6.766, 1.99, 16.788], [0.585, 6.972, 17.447], [1.574, 0.197, 22.79], [10.318, 8.302, 24.801], [6.778, 7.017, 21.194], [3.15, 4.111, 17.925], [3.321, 1.614, 23.274], [8.491, 4.633, 16.14], [10.291, 1.712, 21.087], [6.823, 0.244, 24.745], [9.193, 1.945, 15.9], [10.319, 6.862, 23.277], [1.524, 5.955, 13.157], [5.798, 4.291, 20.176], [8.554, 6.762, 20.129], [5.07, 7.977, 22.987], [0.075, 0.44, 18.023], [1.558, 5.8, 20.594], [6.882, 1.79, 21.143], [5.071, 9.45, 24.376], [8.582, 5.448, 22.791], [3.321, 0.244, 24.747], [8.568, 7.974, 22.989], [5.035, 2.454, 20.508], [4.03, 5.957, 18.637], [8.958, 0.285, 13.679], [6.817, 8.303, 24.803], [5.07, 2.728, 22.984], [6.822, 5.493, 24.746], [5.071, 4.2, 24.374], [1.556, 2.515, 20.317], [4.794, 2.734, 18.427], [10.324, 5.493, 24.751], [3.321, 5.495, 24.748], [3.322, 8.304, 24.801], [8.582, 0.197, 22.791], [1.573, 5.447, 22.792], [10.323, 0.242, 24.748], [7.303, 8.216, 17.623], [8.339, 4.802, 19.778], [8.571, 2.725, 22.988], [3.297, 6.641, 21.223], [10.311, 6.784, 21.097], [6.611, 10.153, 14.723], [1.57, 7.975, 22.99], [8.019, 8.697, 19.658], [3.63, 7.981, 18.147], [3.319, 6.864, 23.276], [6.818, 6.864, 23.277], [1.571, 9.45, 24.376], [1.725, 7.244, 19.082], [8.441, 2.411, 18.881], [3.266, 1.819, 21.182], [5.076, 0.201, 22.79], [10.323, 3.053, 24.798], [8.571, 9.448, 24.376], [6.819, 3.054, 24.8], [1.574, 2.725, 22.987], [1.573, 4.199, 24.376], [8.869, 3.092, 20.712], [3.323, 3.053, 24.8], [5.251, 8.477, 16.95], [5.073, 6.164, 20.386], [6.82, 1.615, 23.275], [0.264, 4.105, 20.544], [7.594, 7.526, 15.784], [8.574, 4.199, 24.375], [8.688, 0.904, 17.508], [1.256, 4.923, 17.677], [5.287, 0.881, 17.59], [10.322, 1.612, 23.274], [5.072, 5.45, 22.79], [2.828, 4.199, 20.067], [6.717, 6.493, 18.58], [9.84, 8.147, 14.217], [2.756, 9.856, 17.939], [2.922, 1.613, 13.738], [9.238, 7.043, 18.167], [2.707, 6.941, 16.528], [6.941, 10.264, 18.121], [8.689, 9.682, 16.319], [7.124, 2.003, 14.254], [5.397, 3.364, 14.387], [8.54, 9.301, 14.484], [6.357, 9.66, 20.718], [5.443, 8.29, 14.438], [2.204, 6.653, 14.723], [1.945, 2.462, 18.421], [2.659, 3.149, 15.937], [0.768, 8.8, 16.724], [6.932, 4.263, 17.936], [5.05, 0.573, 19.64], [4.887, 8.272, 19.733], [0.265, 3.508, 16.042], [4.97, 4.66, 16.617], [0.479, 6.166, 15.496], [2.755, 8.193, 14.214], [8.535, 6.002, 14.345], [4.251, 0.912, 15.894]]}, "structure_after_r2SCAN": {"cell_angstrom": [10.5, 10.5, 30.0], "elements": "O O O O O Si Si O Si Si Si Si O O O O O O Si O O O Si O Si Si O Si Si O O O O O O Si O O O O Si O O O O Si Si Si O O O Si Si Si O O O O O O O Si O O O Si O O Si Si O O Hf O O O Hf Hf O O O O Hf O O Hf O O Hf O Hf O O O Hf O O O O O Hf Hf O O O O O O O Hf O O O O O O O Hf Hf Hf Hf O O O O O Hf O O Hf Hf O O Hf Hf O O Hf Hf O Hf Hf O O O O O O O O O O Th O Mo Th Th Mo O O O Th O O Th O O O Th O", "tags": "00011101110100101100001110110011101000110001010010101100001001111000111112211211212111211122221112222112222221121112112221112222221211211211122111111111111111111111111111", "positions_angstrom": [[0.65, 7.372, 8.65], [7.923, 1.244, 8.878], [8.606, 9.774, 5.866], [4.164, 6.312, 14.19], [2.114, 0.73, 11.415], [7.393, 7.168, 9.998], [7.054, 9.508, 6.308], [4.749, 8.866, 12.291], [7.816, 2.877, 9.23], [4.501, 8.413, 10.799], [3.577, 5.791, 7.24], [3.199, 2.242, 15.102], [9.646, 9.429, 8.173], [1.666, 3.479, 5.314], [8.826, 7.968, 10.14], [0.365, 2.667, 7.412], [0.232, 4.38, 13.99], [1.477, 5.223, 10.804], [6.63, 6.561, 7.044], [2.725, 1.775, 6.935], [2.504, 6.864, 6.641], [7.392, 6.573, 8.488], [2.655, 2.142, 12.007], [0.703, 9.228, 10.397], [8.485, 4.652, 11.51], [6.426, 0.661, 8.616], [5.528, 0.635, 9.953], [0.88, 4.718, 12.443], [10.016, 9.482, 6.605], [9.395, 3.806, 5.541], [8.767, 3.514, 10.38], [9.899, 5.388, 11.913], [6.242, 1.782, 12.187], [0.58, 0.2, 6.422], [6.295, 3.094, 9.842], [1.262, 1.297, 7.425], [8.175, 3.65, 7.854], [7.003, 2.709, 5.614], [7.515, 5.886, 11.004], [3.671, 6.951, 10.744], [0.353, 3.848, 6.265], [1.536, 0.612, 8.853], [5.041, 6.431, 7.332], [3.934, 2.569, 11.056], [3.737, 4.37, 6.495], [5.312, 5.23, 14.721], [5.783, 1.675, 5.924], [3.136, 2.977, 5.93], [7.996, 4.116, 12.941], [4.432, 2.27, 5.197], [1.878, 1.471, 15.75], [7.929, 3.869, 6.267], [2.626, 5.966, 10.134], [1.984, 10.232, 10.163], [6.676, 9.743, 7.881], [6.801, 7.912, 6.138], [5.627, 1.62, 7.558], [6.175, 0.134, 5.482], [7.68, 8.478, 13.151], [0.434, 5.36, 6.882], [0.163, 8.031, 6.188], [10.164, 8.497, 9.392], [3.378, 9.352, 9.996], [5.989, 8.002, 10.177], [6.594, 6.149, 14.297], [0.928, 6.899, 7.094], [2.892, 5.455, 8.672], [7.207, 5.324, 6.157], [5.467, 2.044, 10.83], [1.636, 10.89, 17.002], [1.458, 3.215, 12.07], [6.957, 2.475, 16.635], [0.863, 7.577, 17.147], [1.889, 0.854, 22.493], [10.634, 8.959, 24.503], [7.086, 7.661, 20.902], [3.454, 4.762, 17.647], [3.637, 2.271, 22.976], [8.889, 5.117, 16.113], [10.595, 2.323, 20.804], [7.138, 0.901, 24.448], [9.354, 2.35, 15.694], [10.635, 7.519, 22.979], [1.862, 5.93, 13.048], [6.052, 4.903, 19.839], [8.881, 7.342, 19.852], [5.385, 8.634, 22.689], [0.342, 1.061, 17.765], [1.873, 6.424, 20.292], [7.225, 2.505, 20.84], [5.386, 10.107, 24.078], [8.897, 6.105, 22.493], [3.636, 0.902, 24.449], [8.883, 8.631, 22.691], [5.303, 3.087, 20.262], [4.302, 6.574, 18.34], [9.026, 0.66, 13.472], [7.132, 8.96, 24.506], [5.386, 3.385, 22.686], [7.137, 6.15, 24.448], [5.386, 4.857, 24.076], [1.824, 3.151, 20.041], [4.934, 3.275, 18.197], [10.639, 6.15, 24.453], [3.636, 6.152, 24.451], [3.637, 8.961, 24.504], [8.897, 0.854, 22.493], [1.888, 6.104, 22.494], [10.638, 0.899, 24.451], [7.528, 8.762, 17.368], [8.622, 5.376, 19.535], [8.886, 3.382, 22.691], [3.614, 7.274, 20.916], [10.638, 7.424, 20.799], [6.773, 10.445, 14.589], [1.885, 8.632, 22.692], [8.344, 9.281, 19.349], [3.865, 8.559, 17.859], [3.634, 7.522, 22.978], [7.134, 7.521, 22.979], [1.886, 10.107, 24.078], [2.025, 7.887, 18.771], [8.832, 3.003, 18.552], [3.532, 2.462, 20.902], [5.391, 0.858, 22.493], [10.638, 3.71, 24.5], [8.886, 10.106, 24.078], [7.134, 3.711, 24.502], [1.889, 3.382, 22.689], [1.888, 4.856, 24.078], [9.146, 3.663, 20.421], [3.638, 3.71, 24.502], [5.501, 8.923, 16.652], [5.395, 6.786, 20.073], [7.135, 2.272, 22.977], [0.56, 4.734, 20.284], [7.842, 7.937, 15.573], [8.889, 4.856, 24.078], [8.872, 1.348, 17.285], [1.574, 5.578, 17.45], [5.414, 1.413, 17.434], [10.637, 2.269, 22.976], [5.387, 6.107, 22.492], [3.127, 4.806, 19.779], [7.007, 7.034, 18.349], [10.022, 8.548, 14.002], [3.132, 10.581, 17.686], [3.166, 1.959, 13.519], [9.559, 7.576, 17.917], [3.006, 7.546, 16.158], [7.075, 10.778, 17.928], [8.893, 10.093, 16.172], [7.118, 2.256, 14.13], [5.413, 3.769, 14.125], [8.695, 9.665, 14.292], [6.664, 10.224, 20.438], [5.714, 8.467, 14.274], [2.389, 7.044, 14.428], [2.06, 3.139, 18.102], [2.905, 3.785, 15.619], [1.148, 9.431, 16.52], [7.245, 4.814, 17.674], [5.327, 1.184, 19.499], [5.2, 8.874, 19.386], [0.502, 3.799, 16.148], [5.225, 5.176, 16.354], [0.707, 6.689, 15.252], [2.437, 8.562, 13.715], [8.908, 6.33, 14.206], [4.541, 1.558, 15.654]]}, "run_times": ["melt and quench of 2 cells with the learned potential PET-MAD, 64 runs (170 atoms): 2,316 to 6,025 s each on 4 vCPUs (AMD EPYC, Intel Xeon).", "r²SCAN relaxation, 127 runs (170 atoms): 137 to 1,621 s each on 16 vCPUs (AMD EPYC, Intel Xeon).", "HSE06 single point, 4 runs (170 atoms): 528 to 2,302 s each on 16 vCPUs (AMD EPYC, Intel Xeon)."]}